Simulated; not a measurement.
{"formula": "NbMn3", "space_group": "R-3m", "property": "relaxed structure and formation energy", "method": {"name": "r²SCAN", "program": "dft", "known_error": "On magnetic metals in our tests, it missed measured formation enthalpies by 0.08 eV per atom and volumes by 2% on average. Its competing phases and elements may have used any of our builds. Put on one zero, their energies agreed within 0.13 meV per atom in nine of ten, but about one magnetic run in fifty ended in another state."}, "notes": ["A learned potential took the relaxation's first steps, and DFT finished it. No distortion of lower symmetry was looked for, except any that an order of spins or orbitals brings, so the crystal may be unstable against one.", "In our tests the cohesive energies of 22 transition metals missed by 0.4 eV per atom on average, and a compound carries its elements' errors in proportion.", "The states at the Fermi level are averaged over about 0.1 eV.", "A label such as Nb1 counts that element's sites, in the structure's order.", "The formation energy is relative to bcc Nb and antiferromagnetic δ-Mn (lower in r²SCAN than its usual form).", "r²SCAN can give a metal moments that are too large, or that the real one lacks, and can choose the wrong order.", "r²SCAN's large moments on Mn made several metals' volumes over 5% too large in our tests."], "caution": "Some of these results are doubtful; see the notes after them.", "values": {"formation_energy_eV_per_atom": 0.081, "energy_above_hull_meV_per_atom": 122, "cohesive_energy_eV_per_atom": 3.95, "band_gap_eV": 0.0, "states_at_fermi_level_per_eV_per_atom": 0.71, "unenhanced_sommerfeld_coefficient_mJ_per_K2_per_mol_of_atoms": 1.68, "density_g_per_cm3": 7.38, "volume_Å3_per_atom": 14.49, "magnetic_order": "antiferromagnetic", "kind_of_order_is_decided_in_this_method": true, "net_moment_μB_per_formula_unit": 0.0, "dimensions_of_bonding": 3, "is_polar": false, "nearest_neighbours_Å": {"Mn–Mn": 2.43, "Nb–Mn": 2.84}, "neighbours": {"Nb1": "18 Mn (6 at 2.89 and 12 at 3.24 Å) and 2 Nb at 3.39 Å", "Nb2": "12 Mn (6 at 2.84, 3 at 2.93 and 3 at 2.95 Å) and 4 Nb (3 at 3.14 and 1 at 3.39 Å)", "Mn1": "6 Mn at 2.46 Å and 6 Nb at 2.95 Å [icosahedron]", "Mn2": "9 Mn (3 at 2.48, 3 at 2.55 and 3 at 2.89 Å) and 3 Nb at 2.89 Å", "Mn3": "7 Mn at 2.43 to 2.57 Å and 5 Nb (2 at 2.84, 1 at 2.93 and 2 at 3.24 Å) [icosahedron]"}, "lowest_mixture_of_other_formulas": [{"formula": "NbMn2", "space_group": "P6_3/mmc", "share_of_atoms": 0.75, "formation_energy_eV_per_atom": -0.055, "structure_is_from": "the Materials Project"}, {"formula": "Mn", "share_of_atoms": 0.25}], "energy_above_that_mixture_meV_per_atom": 122}, "structure": {"cell": {"a": 5.001, "c": 24.087}, "sites": [["Nb", "3a", 0, 0, 0], ["Nb", "6c", 0, 0, 0.1409], ["Mn", "3b", 0, 0, 0.5], ["Mn", "6c", 0, 0, 0.3366], ["Mn", "18h", 0.1617, 0.8383, 0.2479]], "relaxed_in": "r²SCAN", "before_relaxation": {"source": "a calculated one from the Alexandria database", "space_group": "R-3m", "cell": {"a": 4.755, "c": 23.603}, "sites": [["Nb", "3a", 0, 0, 0], ["Nb", "6c", 0, 0, 0.1406], ["Mn", "3b", 0, 0, 0.5], ["Mn", "6c", 0, 0, 0.3375], ["Mn", "18h", 0.1615, 0.8385, 0.2498]]}}, "notes_on_the_results": {"notes": ["The hull is built from a list of measured and predicted phases of these elements, in the same method. Most of those were relaxed by a learned potential and then loosely by DFT, which in a few left the potential's cell as it was. Where a further search of such a phase's structure and magnetic order ended lower and lowers the hull, that result counts.", "Another structure of this formula, one built by analogy with a form of NbNi₃, in space group Pmmn, lies 21 meV per atom below the crystal. That structure has a formation energy of 0.060 eV per atom and 15.4 Å³ per atom, and is listed with 8 atoms in its primitive cell. On its own mesh of k-points, that structure's gap is zero in r²SCAN.", "The relaxed crystal is itself among the listed phases, one from Alexandria.", "In its magnetic order, a distortion strains the crystal by up to 1.5% and shifts atoms by up to 0.09 Å, which is averaged out in the structure that is given."]}, "run_times": {"relaxation_and_ground_state": ["The learned potential PET-OMat, first guess at the structure, which DFT may not use (12 atoms): 9 s on 4 vCPUs (Intel Xeon).", "r²SCAN single point, 3 runs (12 atoms, spin-polarised): from 79 s (256 k-points, light settings) to 6.0 min (64 k-points) on 4 vCPUs (Intel Xeon), summing to 9.5 min.", "r²SCAN relaxation, 7 runs (spin-polarised): from 21 s (12 atoms, 256 k-points, 10 steps) to 2.5 min (24 atoms, 120 k-points, 7 steps) on 16 vCPUs, summing to 10 min.", "r²SCAN single point, 21 runs (12 atoms, 256 k-points, light settings): from 17 s to 76 s (spin-polarised) on 4 vCPUs (Intel Xeon), summing to 15 min.", "r²SCAN single point, 53 runs (spin-polarised): from 8 s (12 atoms, 256 k-points, light settings) to 90 s (24 atoms, 128 k-points, light settings) on 16 vCPUs, summing to 29 min.", "r²SCAN single point with band energies (24 atoms, 270 k-points, bands at 180 k-points, spin-polarised): 78 s on 16 vCPUs (AMD EPYC).", "Together these used 13 vCPU-hours."]}}